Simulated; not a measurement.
{"formula": "FeCo3", "space_group": "P2_1/m", "property": "electric field gradients and quadrupole couplings", "method": {"name": "r²SCAN", "program": "our DFT code", "known_error": "In our tests on 74 crystals, none a known magnet or with a U, 83 quadrupole couplings lay typically 10% from the measured ones, but small ones can be far off, and in four salts with nearly degenerate d orbitals Fe's Mössbauer splittings were mostly 1.6 to 3 times too large."}, "notes": ["The gradients are for atoms at rest. Vzz is the tensor's principal value of largest size. A coupling is the size of eQVzz/h, for the isotope's tabulated quadrupole moment Q (Stone, IAEA, INDC(NDS)-0833, 2021). A site's number counts its element's sites in the structure's order.", "The gradients are those of the magnetic state, whose order, uneven filling of the orbitals or slight distortion can give a site a gradient or an asymmetry that the structure's symmetry forbids. Where it makes a site's atoms differ, the largest is given. An NQR line leaves out the hyperfine field of that order, which would split it.", "The remaining notes are on the crystal's structure and ground state.", "r²SCAN puts the magnetic metals Cr, Fe and Co too low in energy beside many of their compounds, so one that has been made can seem unstable, most of all where that element is among its competing phases.", "r²SCAN can give a metal moments that are too large, or that the real one lacks, and can choose the wrong order."], "caution": "Some of these results are doubtful; see the notes after them.", "values": {"sites": {"Fe": {"Vzz_1e21_V_per_m2": 0.92, "asymmetry": 0.71}, "Co1": {"Vzz_1e21_V_per_m2": -1.25, "asymmetry": 0.22, "Vzz_axis": "along c (towards a neighbouring Fe)", "isotope": "59Co", "quadrupole_coupling_size_MHz": 12.7, "highest_NQR_line_MHz": 2.71}, "Co2": {"Vzz_1e21_V_per_m2": -0.72, "asymmetry": 0.82, "Vzz_axis": "at 20° to its shortest bond (to Fe)", "isotope": "59Co", "quadrupole_coupling_size_MHz": 7.34, "highest_NQR_line_MHz": 1.46}, "Co3": {"Vzz_1e21_V_per_m2": -0.72, "asymmetry": 0.31, "Vzz_axis": "along its bonds to Co and Fe", "isotope": "59Co", "quadrupole_coupling_size_MHz": 7.32, "highest_NQR_line_MHz": 1.55}}}, "structure": {"cell": {"a": 4.673, "b": 3.982, "c": 4.884, "beta": 100.17}, "sites": [["Fe", "2e", 0.1295, 0.25, 0.4352], ["Co", "2e", 0.1264, 0.25, 0.9371], ["Co", "2e", 0.6243, 0.25, 0.6888], ["Co", "2e", 0.6293, 0.25, 0.1847]], "relaxed_in": "r²SCAN", "starting_structure": "a calculated one from the Alexandria database"}, "ground_state": {"method": "r²SCAN", "program": "our DFT code", "energy_above_hull_meV_per_atom": 36, "magnetic_order": "ferromagnetic"}, "repeats": [{"of": "a calculation of field gradients", "report": ["Electric field gradients at Co, by VASP in r²SCAN, for the crystal at rest. Vzz is the tensor's principal value of largest size, in 10²¹ V/m², and η its asymmetry. C_Q is the size of eQVzz/h, for ⁵⁹Co, which has spin 7/2 and Q = +420 mb. Every atom is held where it was in our DFT code's calculation of the field gradients.", "Co1: Vzz = −1.28 along c (towards a neighbouring Fe) and η = 0.20, so ⁵⁹Co has C_Q = 13.0 MHz and its highest NQR line at 2.77 MHz.", "Co2: Vzz = −0.73 at 20° to its shortest bond (to Fe) and η = 0.86, so ⁵⁹Co has C_Q = 7.41 MHz and its highest NQR line at 1.46 MHz.", "Co3: Vzz = −0.74 along its bonds to Co and Fe and η = 0.34, so ⁵⁹Co has C_Q = 7.55 MHz and its highest NQR line at 1.60 MHz. A coarser mesh of k-points changes it by 5%.", "Of these sites Co1 counts, since its gradient is the largest.", "Vzz at other sites: Fe +1.00.", "In our tests in r²SCAN, gradients of over 10²¹ V/m² differed between the two codes by 2.5% in the median, and by 14% or more at one site in ten.", "The number of sites follows from the structure, which the repeat holds, so it isn't checked."]}], "notes_on_the_results": {"notes": ["By Löwdin's projections, Co1's d orbitals hold 7.72 electrons, and dxy + dx²−y² − (dxz + dyz)/2 − dz² is −0.05, with z along the axis of Vzz; Co2's d orbitals hold 7.73 electrons, and dxy + dx²−y² − (dxz + dyz)/2 − dz² is −0.02, with z along the axis of Vzz; Co3's d orbitals hold 7.71 electrons, and dxy + dx²−y² − (dxz + dyz)/2 − dz² is −0.03, with z along the axis of Vzz. These counts move charge from anions to cations, so they compare only between sites with like neighbours, and to about 0.03 electron. A positive imbalance makes Vzz more positive, but uneven p orbitals, which aren't counted, often outweigh it.", "At Fe, a coarser mesh of k-points may change the gradient by up to a quarter, or by 0.04 × 10²¹ V/m² where it is small.", "Where the asymmetry is near 1, Vzz's sign and axis say little."]}, "run_times": {"this_property": ["Our DFT code, r²SCAN single point with electric field gradients, 2 runs (8 atoms, spin-polarised): 99 s (2,016 k-points) and 4.2 min (4,356 k-points) on 16 vCPUs (AMD EPYC).", "Our DFT code, r²SCAN single point (8 atoms, 960 k-points, spin-polarised): 72 s on 16 vCPUs (AMD EPYC).", "Together these used 1.9 vCPU-hours."]}}